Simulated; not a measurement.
{"formula": "Co3Al2Si3O12", "space_group": "Ia-3d", "property": "relaxed structure and ground state", "method": {"name": "LDA", "program": "dft", "in_general": "The crystal is relaxed with density functional theory in a plane-wave PAW code, using LDA, the local density approximation, with spin. DFT starts from a learned potential's guess (PET-MAD or PET-OMat) where that lies near the starting structure, and from the starting structure too where the guess goes far. A few collinear magnetic orders are tried wherever a moment survives, and the relaxation keeps the starting symmetry unless such an order lowers it. All this is at 0 K, for perfectly ordered crystals, without zero-point energy, spin–orbit coupling, a Hubbard U or long-range dispersion forces.", "caveats": ["Its PAW files were made for PBE, and in tests two programs' LDA formation energies typically differed by 0.01 eV per atom, and by 0.02 in oxides."]}, "structure": {"cell": {"a": 11.287}, "sites": [["Co", "24c", 0.125, 0, 0.25], ["Al", "16a", 0, 0, 0], ["Si", "24d", 0.375, 0, 0.25], ["O", "96h", 0.033, 0.0542, 0.6527]], "relaxed_in": "LDA", "starting_structure": "a measured one from the Crystallography Open Database", "before_relaxation": {"space_group": "Ia-3d", "cell": {"a": 11.46}, "sites": [["Co", "24c", 0.125, 0, 0.25], ["Al", "16a", 0, 0, 0], ["Si", "24d", 0.375, 0, 0.25], ["O", "96h", 0.0336, 0.0512, 0.6529]]}}, "values": {"volume_Å3_per_atom": 8.99, "density_g_per_cm3": 4.68, "formation_energy_eV_per_atom": -2.413, "band_gap_eV": 0.5, "least_direct_gap_eV": 0.5, "magnetic_order": "antiferromagnetic", "net_spin_moment_μB_per_formula_unit": 0.0, "largest_atomic_spin_moment_μB": 2.49}, "measured": ["Measured at an unlisted temperature: a = 11.460 Å (Ross et al., American Mineralogist 81, 61, 1996; COD 9001715). The relaxed volume is 4.5% smaller. In the measured cell, the relaxed fractional coordinates put every atom within 0.04 Å of its measured place."], "notes_on_the_results": {"notes": ["Relaxed Co₃Al₂Si₃O₁₂: space group Ia-3d, 80 atoms in the primitive cell, 8.99 Å³ per atom, 4.68 g/cm³", "Neighbours: Co has 8 O (4 at 2.18 and 4 at 2.26 Å). Al has 6 O at 1.87 Å [AlO₆ octahedron, angles 87 to 93°]. Si has 4 O at 1.63 Å [SiO₄ tetrahedron, angles 101 to 114°]. O has 1 Si at 1.63 Å, 1 Al at 1.87 Å (Si–O–Al 129°) and 2 Co at 2.18 and 2.26 Å. The shortest Co–Si distance is 2.82 Å, Co–Al 3.15 Å, Al–Si 3.15 Å, Co–Co 3.46 Å and Si–Si 3.46 Å.", "Formation energy: −2.413 eV per atom, from ferromagnetic hcp Co (space group P6_3/mmc), fcc Al (space group Fm-3m), Si (space group Fd-3m) and O₂ molecules.", "Magnetism: antiferromagnetic, with no net moment. Spins are parallel out to 3.46 Å, and opposed in all of the Co–Co pairs at 5.28 Å and in all at 5.64 Å. The moments within atomic spheres, whose radii are about 0.4 of each atom's shortest bond and so grow with it, are Co ±2.49, O ±0.07 μB.", "This is the lowest state found from 23 collinear starts. On the structure relaxed from parallel spins, rougher runs with fewer k-points give the states these energies in meV per Co, by the share of Co–Co pairs that are opposed: this order (none at 3.46 Å, all at 5.28 Å and half at 6.31 Å), −7.0; parallel, 0; 1/4 at 3.46 Å, half at 5.28 Å and half at 6.31 Å, +1.8; 1/3 at 3.46 Å, 2/3 at 5.28 Å and half at 6.31 Å, +2.5. With the full k-points, and relaxed only where that promised a gain, this state lies 7.0 meV per Co below parallel spins. Relaxing this order promised next to no gain, so its structure is the one to which the parallel start relaxed. The list leaves out further states, from +4.0 up.", "Band gap (LDA): 0.50 eV, direct, at H."]}, "run_times": {"this_calculation": ["The learned potential PET-OMat, first guess at the structure, which DFT may not use (80 atoms): 12 s on 4 vCPUs (Intel Xeon).", "LDA single point, 26 runs (spin-polarised): from 10 s (80 atoms, 3×3×3 k-mesh) to 2.0 min (80 atoms, 3×3×3 k-mesh, light settings) on 16 vCPUs, summing to 17 min.", "LDA single point (80 atoms, 3×3×3 k-mesh, light settings): 20 s on 4 vCPUs (Intel Xeon).", "LDA relaxation (80 atoms, 3×3×3 k-mesh, spin-polarised, 7 steps): 60 s on 16 vCPUs (Intel Xeon).", "LDA single point with band energies, 2 runs (80 atoms, 4×4×4 k-mesh, spin-polarised): 37 s (bands at 2 k-points) and 77 s (bands at 19 k-points) on 16 vCPUs (AMD EPYC).", "Together these used 5.4 vCPU-hours."]}}